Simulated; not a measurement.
{"step": "CH3C(O)2CHC(CH2)O* → CH3C(O)2CC(CH2)O* + H*", "face": "Mo(111)", "about": "Part of a network of reactions for the thermal atomic layer deposition of Mo on itself. The slab was cut from the crystal at rev-vdW-DF2's lattice (a = 3.149 Å), and is 9.7 Å thick, with its lowest 50% of atoms held. In rev-vdW-DF2 its surface energy is 8% above that of the lowest face that was tried, (110). In rev-vdW-DF2's tests of this slab with Cl, CO and an adatom, a finer k-mesh than the energies' moved an energy of adsorption by up to 0.03 eV (1.5%), a wider cell (where the site was the same) by 0.010 eV (0.6%), and more held layers by 0.06 eV (3.7%), where the percentages are of those energies' mean size.", "method": "Plane-wave PAW DFT in our DFT code. rev-vdW-DF2 made the structures and vibrations, from starts that learned potentials proposed, and r²SCAN+rVV10, optB88-vdW and RPBE are single points on those structures. optB88-vdW is close kin to rev-vdW-DF2, so their agreement shows little, and RPBE has no dispersion, so it binds large fragments too weakly. A star marks what is adsorbed. Each fragment is alone in its cell on a clean face, where a film that grows is crowded and rough. Energies are electronic, with no zero-point energy unless they say so. The slab is Mo84, with its lowest 42 atoms held, in a cell of 1.20 nm² by 27.5 Å, with a dipole correction. Its k-mesh is 2×2 shifted for structures and 3×3 shifted for energies, which are extrapolated from a Gaussian smearing of 0.2 eV. Each energy had a search for lower electronic states. rev-vdW-DF2's also tested for a magnet, and the other methods have spin only where it found one. Wavenumbers are with the slab held still, so by the reduced mass the stretch of a bond to one of its atoms is too low, by up to about half where that atom is much the lighter. Reactants and products are each at their lowest found, and apart, from runs that aren't among those timed here. Atoms count as bonded within 1.22 times the sum of their covalent radii plus 0.1 Å, and hollows of different stacking aren't told apart.", "search": "The learned potential PET-MAD began 18 scans and 40 guesses with the bonds half made, and refined the lowest, which it also tried at 24 other places. Another learned potential climbed from 32 copies of the lowest tops. DFT tried 2 of the lowest paths, and a lower one may exist. Moves between sites and conformers are taken to be faster than the step. One calculator jumped between all these structures, which is the likely cause of any warning on its trajectory's energy.", "known_errors": ["Against 15 barriers of small molecules on Ru, Rh, Ir and NiAl, derived from measurements (three are those of functionals that match molecular beams, one of them RPBE), the mean absolute error was 0.41 eV (46% of the mean size) in rev-vdW-DF2, 0.50 (55%) in r²SCAN+rVV10, 0.35 (39%) in optB88-vdW and 0.16 (18%) in RPBE. On average rev-vdW-DF2 put the 7 from the gas 0.56 eV (77%) too low, the 5 splittings on the surface 0.29 eV (31%) too low and the 3 recombinations 0.28 eV (22%) too high. In rev-vdW-DF2, 29 differences between them of over 0.2 eV (0.87 on average) were 58% off, and 86% had the right sign. So rev-vdW-DF2 missed our pass mark (0.2 eV and 25%, with differences under 50% off and 85% right in sign). RPBE met it. Trends between faces are barely tested. No measured case had a halogen, a precursor or a large ligand, or was on Mo or a silicide.", "A random 162 steps were searched again on PET-MAD alone, about three times as hard and from another seed. In rev-vdW-DF2 its top was over 0.1 eV lower (about 14% of a typical barrier) in 24, and that much higher in 11. Only 10 of the lower ones were converged saddles that lead to the products, and those were at most 0.5 eV lower.", "As a test of the program alone, VASP made r²SCAN+rVV10 single points on the same structures for 1099 steps of smaller fragments without spin. Its barriers differed from our DFT code's by a mean 0.004 eV (0.6% of their mean size), and by at most 0.03."], "outcome": "The top is a saddle that was converged on DFT's forces, with a negative curvature along its mode. DFT relaxations from its two sides gave the structures before and after it. Those could stop at 0.05 eV/Å, so either may be a shelf and no true minimum.", "top_above_the_reactants_eV": {"rev-vdW-DF2": 0.86, "r²SCAN+rVV10": 0.92, "optB88-vdW": 0.99, "RPBE": 0.94, "range": "0.13 eV, 14% of their mean size (0.13 eV without RPBE)"}, "reaction_energy_eV": {"rev-vdW-DF2": -0.09, "r²SCAN+rVV10": -0.23, "optB88-vdW": 0.02, "RPBE": 0.08, "range": "0.31 eV, 295% of their mean size (0.25 eV without RPBE)", "signs": "differ, but only by RPBE's"}, "rates": {"about": "By transition-state theory, at kT/h over the highest in free energy of the top and the two sides, with no tunnelling, diffusion or count of equivalent paths. Where two fragments meet, a constant is per site, and is to be multiplied by both coverages. The adsorbate's atoms vibrate harmonically on a rigid slab, with imaginary modes and those under 50 cm⁻¹ raised to that, which understates the entropy of what is loosely bound.", "°C": [200, 300, 400], "forward": {"rev-vdW-DF2_zero_point_change_to_the_top_eV": -0.18, "rev-vdW-DF2_prefactor_over_the_top_at_300_°C_per_s": "7.8e+12", "log10_rate_constant_per_s": {"rev-vdW-DF2": [5.6, 6.9, 7.9], "r²SCAN+rVV10": [5.0, 6.4, 7.4], "optB88-vdW": [4.2, 5.8, 6.9], "RPBE": [4.7, 6.2, 7.3], "range": [1.4, 1.1, 1.0], "range_without_RPBE": [1.4, 1.1, 1.0]}}, "backward": {"rev-vdW-DF2_zero_point_change_to_the_top_eV": -0.01, "rev-vdW-DF2_prefactor_over_the_top_at_300_°C_per_s": "7.0e+12", "log10_rate_constant_per_s": {"rev-vdW-DF2": [2.7, 4.5, 5.8], "r²SCAN+rVV10": [0.7, 2.9, 4.4], "optB88-vdW": [2.6, 4.4, 5.7], "RPBE": [3.7, 5.3, 6.5], "range": [3.0, 2.4, 2.1], "range_without_RPBE": [2.0, 1.6, 1.4]}}}, "in_rev-vdW-DF2": {"apart": {"CH3C(O)2CHC(CH2)O*": "C to 1 Mo (×3); O to 2 Mo (×2); O to 1 Mo", "CH3C(O)2CC(CH2)O*": "C to 2 Mo (×3); O to 1 Mo; C to 1 Mo; O to 2 Mo (×2)", "H*": "H to 2 Mo"}, "along_the_path": {"before": {"eV_against_the_top_on_the_structures_mesh": -0.78, "parting_C6–H7_Å": 1.12, "bonded": "C to 2 Mo (×3); O to 1 Mo (×2); O to 2 Mo"}, "top": {"eV_against_the_top_on_the_structures_mesh": 0.0, "parting_C6–H7_Å": 1.78, "bonded": "C to 2 Mo (×3); O to 1 Mo (×2); H to 1 Mo; O to 2 Mo"}, "after": {"eV_against_the_top_on_the_structures_mesh": -0.99, "parting_C6–H7_Å": 3.57, "bonded": "C to 2 Mo (×3); O to 1 Mo (×2); H to 2 Mo; O to 2 Mo"}}, "at_the_top": {"bonds_to_the_slab_Å": {"C1–Mo(s)": [2.34, 2.39], "C4–Mo(s)": [2.33, 2.49], "O5–Mo(s)": [2.0], "C6–Mo(s)": [2.12, 2.38], "H7–Mo(s)": [1.77], "O13–Mo(s)": [1.95], "O14–Mo(s)": [2.12, 2.12]}, "own_bonds_Å": {"C1–C4": 1.47, "C4–O5": 1.36, "C4–C6": 1.43, "C6–C8": 1.58, "C8–C9": 1.52, "C8–O13": 1.38, "C8–O14": 1.46}, "bader_charge_e": -2.54, "bader_charges_e": {"C1": -0.36, "C4": 0.45, "O5": -1.06, "C6": -0.4, "C8": 0.98, "C9": 0.04, "O13": -1.09, "O14": -1.04}, "work_function_eV": {"clean": 4.27, "with_it": 4.37}, "d_band_centre_of_the_bonded_atoms_when_clean_eV": -0.13, "largest_move_of_a_slab_atom_Å": 0.22, "wavenumbers_cm-1": "761i 121 173 191 203 225 232 258 315 320 364 407 418 475 530 550 574 597 640 657 663 752 784 890 895 911 1030 1051 1082 1108 1195 1284 1342 1349 1426 1428 1632 2891 2960 2974 3038 3047", "structure_Å": "C1 0.00 0.00 1.64; H2 -0.71 -0.76 2.03; H3 -0.07 0.98 2.14; C4 1.37 -0.53 1.64; O5 1.62 -1.81 2.03; C6 2.44 0.34 1.24; H7 1.84 1.95 1.72; C8 3.86 0.42 1.92; C9 3.70 0.62 3.42; H10 4.70 0.81 3.85; H11 3.04 1.47 3.64; H12 3.28 -0.29 3.87; O13 4.78 -0.58 1.69; O14 4.36 1.65 1.32; Mo(s) 0.91 0.05 -0.57; Mo(s) -1.62 0.54 0.05; Mo(s) 1.76 -2.49 0.16; Mo(s) 2.65 2.14 0.16; Mo(s) 5.84 -0.96 0.10; Mo(s) 5.14 1.53 -0.66"}}, "run_times": ["a search for a fragment's poses with the learned potential PET-MAD (98 atoms): 979 s on 16 vCPUs (Intel Xeon).", "a search for a step's saddles with the learned potential PET-MAD (98 atoms): 1,618 s on 16 vCPUs (AMD EPYC).", "rev-vdW-DF2 search for a saddle and its ends in our DFT code, with the learned potential PET-MAD choosing the steps (98 atoms): 2,528 s on 16 vCPUs (Intel Xeon).", "rev-vdW-DF2 relaxation of a slab in our DFT code (84 atoms): 71 s on 16 vCPUs (Intel Xeon).", "rev-vdW-DF2 single point on a slab in our DFT code, with a search for lower electronic states, 3 runs (84 to 98 atoms): 73 to 922 s each on 16 vCPUs (AMD EPYC, Intel Xeon).", "r²SCAN+rVV10 single point on a slab in our DFT code, with a search for lower electronic states, 2 runs (84 to 98 atoms): 220 to 527 s each on 16 vCPUs (AMD EPYC).", "optB88-vdW single point on a slab in our DFT code, with a search for lower electronic states, 2 runs (84 to 98 atoms): 70 to 154 s each on 16 vCPUs (AMD EPYC, Intel Xeon).", "RPBE single point on a slab in our DFT code, with a search for lower electronic states, 2 runs (84 to 98 atoms): 80 to 266 s each on 16 vCPUs (AMD EPYC, Intel Xeon).", "searches for saddles and their ends with a learned potential, and not DFT (98 atoms): 10 s on one shared H100.", "rev-vdW-DF2 force constants of an adsorbate by finite differences in our DFT code, 3 runs (98 atoms): 812 to 2,146 s each on 16 vCPUs (AMD EPYC, Intel Xeon)."]}